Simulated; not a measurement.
{"formula": "Zr2(PO4)3", "space_group": "Pbcn", "property": "band gap", "method": {"name": "HSE06, without phonons or spin–orbit coupling", "program": "dft", "known_error": "In our tests HSE06 and r²SCAN disagreed on which magnets are half-metals, as on Co₂MnSi and Co₂FeSi, and we have no test of one spin's gap against measurement."}, "notes": ["HSE06 exaggerates a metal's splitting of the spins, and can make a half-metal of one that really has no such gap, or no moments.", "The calculation keeps the crystal's symmetry, so it could miss a gap that needs orbitals or charges to order, or atoms to pair.", "The remaining notes are on the crystal's structure and ground state.", "r²SCAN can give a metal moments that are too large, or that the real one lacks, and can choose the wrong order."], "caution": "The crystal's structure or ground state is in some doubt; see the notes after the results.", "structure": {"cell": {"a": 12.614, "b": 8.994, "c": 9.044}, "sites": [["Zr", "8d", 0.1184, 0.25, 0.0331], ["P", "4c", 0, 0.5316, 0.25], ["P", "8d", 0.1434, 0.1116, 0.3914], ["O", "8d", 0.0361, 0.1739, 0.4386], ["O", "8d", 0.0658, 0.3702, 0.8522], ["O", "8d", 0.0751, 0.434, 0.1591], ["O", "8d", 0.1431, 0.0573, 0.9129], ["O", "8d", 0.163, 0.1473, 0.2284], ["O", "8d", 0.2307, 0.1795, 0.4873]], "relaxed_in": "r²SCAN", "starting_structure": "a calculated one from the Materials Project"}, "values": {"band_gap_eV": 0.0, "gap_of_one_spin_eV": 6.62, "sizes_of_the_largest_moments_within_atomic_spheres_μB": {"O": 0.11}}, "ground_state": {"method": "r²SCAN", "program": "dft", "energy_above_hull_meV_per_atom": 62, "band_gap_eV": 0.0, "magnetic_order": "ferromagnetic", "kind_of_order_is_decided_in_this_method": false}, "notes_on_the_results": {"notes": ["The bands touch, cross or nearly do, so any gap is under 0.05 eV.", "The band edges aren't followed once the gap has closed, so how far the bands overlap or have crossed is unknown.", "It is a half-metal in HSE06: the majority spin has a gap of 6.62 eV, with the Fermi level about 0.5 eV above the gap's lower edge.", "In r²SCAN it is a half-metal too.", "The remaining notes are on the crystal's structure and ground state.", "The crystal's relaxation began in space group P2_1/c with 68 atoms in the primitive cell, and ended within 0.03 Å of the higher symmetry of space group Pbcn.", "The magnetic order is undecided, since the lowest states are too close to rank with confidence.", "The ground state's Fermi level lies about 0.2 eV below a gap of about 5.1 eV, with 4 holes between them for every 68 atoms. The crystal's carriers and moments are those of holes in its anions' p bands. A functional without exact exchange spreads such holes too far, and so can a hybrid on the same symmetric structure. A real crystal would probably trap them, on single anions or in bonds between two, and not be a magnetic metal."]}, "run_times": {"this_property": ["HSE06 single point with band energies (68 atoms, 4 k-points, bands at 8 k-points, spin-polarised): 2.2 min on 32 vCPUs (AMD EPYC)."]}}